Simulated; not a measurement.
{"formula": "Ag2Mo2O7", "space_group": "P-1", "property": "point defect", "of": {"defect": "N on O's site", "site": ["O", "2i", 0.1388, 0.7502, 0.8383]}, "method": {"name": "HSE06 supercell at one k-point, with the atoms held where r²SCAN left them after a search in PBEsol, and corrected for its size", "program": "VASP 6.6.1, with our DFT code for the band gap and the permittivities, and pydefect 0.10.1 for the correction"}, "notes": ["VASP then ran HSE06 on six of the defect's structures and on the perfect cell, with the atoms held. Those are the states that were stable in r²SCAN or might become so, and the hybrid hasn't tested any other charge. The valence-band top is the perfect cell's highest level, moved by r²SCAN's step from its k-point to the true top, and the gap of 3.1 eV is HSE06's by our DFT code.", "Only the nearest neighbours are listed, so longer bonds may be left out.", "In such a compound of Mo, HSE06's gap may be too wide as well as too narrow, and the levels' depths err with it.", "The remaining notes are on the crystal's structure and ground state.", "r²SCAN puts Cu's and Ag's filled d levels too high, so such a compound's gap is typically 0.8 to 1.5 eV too narrow, and can close."], "caution": "Some of these results are doubtful; see the notes after them.", "values": {"host_band_gap_eV": 3.08, "stable_charges": null, "transition_levels": [{"charges": "+3/+2", "above_valence_band_eV": 0.15, "below_conduction_band_eV": 2.94}, {"charges": "+2/-1", "above_valence_band_eV": null, "below_conduction_band_eV": null}]}, "structure": {"cell": {"a": 6.07, "b": 7.523, "c": 7.672, "alpha": 111.51, "beta": 92.5, "gamma": 113.14}, "sites": [["Ag", "2i", 0.2061, 0.2135, 0.2255], ["Ag", "2i", 0.2266, 0.7286, 0.5428], ["Mo", "2i", 0.2408, 0.7295, 0.0433], ["Mo", "2i", 0.3293, 0.3247, 0.7472], ["O", "2i", 0.075, 0.3789, 0.8928], ["O", "2i", 0.1388, 0.7502, 0.8383], ["O", "2i", 0.1669, 0.0537, 0.6667], ["O", "2i", 0.2501, 0.3902, 0.5647], ["O", "2i", 0.3571, 0.6409, 0.2682], ["O", "2i", 0.374, 0.9904, 0.2174], ["O", "2i", 0.4955, 0.3347, 0.0329]], "relaxed_in": "r²SCAN", "starting_structure": "a measured one from the Crystallography Open Database"}, "ground_state": {"method": "r²SCAN", "program": "our DFT code", "energy_above_hull_meV_per_atom": 0, "magnetic_order": "none"}, "notes_on_the_results": {"notes": ["Charges from +3 to −1 were calculated, in a supercell of 88 atoms whose images lie 10.0 Å apart. There, at one mean-value k-point, away from Γ, VASP relaxed 18 defect structures with PBEsol, and then, with r²SCAN, the best at each charge that the defect held. A relaxation stops, often at its first step in the second functional, once it is predicted to gain under 4 meV more in the first or 8 meV in the second, and that gain is counted. One that runs out of steps may have up to 50 meV left. The size correction (after Kumagai and Oba) uses a static permittivity of 10 to 24 by axis. Of three sites it is on the one that is lowest at a charge of −1, by 0.35 and 0.41 eV in PBEsol. Its other charges were started only there, and on another site its levels may differ. Of the seven sites that O has, only three were calculated.", "The study in r²SCAN has these doubts. The closed shell at a charge of +1 came out unstable beside a stable open one, from whose structure it wasn't started. So a lower form or spin of it may have been missed, and its energy and levels aren't settled. The hybrid ran only on its structures, so a level beside a charge of +1 isn't settled here either.", "As the Fermi level rises through the gap, the defect's charge seems to go from +3 to +2, then −1. (+3/+2) lies 0.15 eV above the valence-band top and 2.94 eV below the conduction-band bottom. (+2/−1) isn't settled, and came out 0.75 eV above the valence-band top and 2.34 eV below the conduction-band bottom. It takes more than one electron at once, but there the charge +1 lies 0.02 eV higher and 0 lies 0.03 eV higher, so near that a negative U isn't shown.", "Counting from the valence-band top, the study from r²SCAN's energies, in the same gap, has (+3/+2) at 0.52 eV; (+2/0) at 0.57 eV; (0/−1) at 1.05 eV. Not all of that study's levels are settled.", "At a charge of −1, it has 1 Mo at 1.72 Å, where O had 1 Mo at 1.75 Å. At a charge of +2, with one unpaired electron and 67% of the atoms' spin on one N and one O, it has 1 O at 1.38 Å, where O had 1 Mo at 1.75 Å (of which 1 Mo is now 1.95 Å away), and lies 0.4 Å off the site, and one O atom has moved 1.1 Å towards the defect's site. At a charge of +3, it has 1 O at 1.33 Å, where O had 1 Mo at 1.75 Å (of which 1 Mo is now 2.13 Å away), and one O atom has moved 1.5 Å towards the defect's site.", "At a charge of −1, HSE06 leaves a force of 1.4 eV/Å, net of any in the perfect cell, on an atom, so that state might gain up to some tenths of an eV by relaxing.", "That near the valence-band top, and at so high a charge, (+3/+2) may not lie in the gap at all, given the error of the correction for the cell's size.", "Another form of this crystal is 2 meV per atom lower, so this one may be unstable to a distortion that this supercell can't hold."], "on_the_method": {"known_error": "Only two deep acceptors' levels were checked, which were 0.06 and 0.13 eV deeper than measured."}}, "run_times": {"this_property": ["Our DFT code, r²SCAN single point (22 atoms, 36 k-points): 15 s on 4 vCPUs (AMD EPYC).", "Our DFT code, HSE06 single point with band energies (22 atoms, 36 k-points, bands at 2 k-points): 2.8 min on 16 vCPUs (AMD EPYC).", "Our DFT code, r²SCAN single point with band energies (22 atoms, 64 k-points, bands at 4 k-points): 10 s on 16 vCPUs (AMD EPYC).", "Our DFT code, r²SCAN DFPT Γ-point phonons, permittivity and Born charges with their ground state (22 atoms, 64 k-points, further k-points of its own for the field's response): 92 s on 16 vCPUs (AMD EPYC).", "pydefect, finite-size charge corrections, 29 runs: 2 to 7 s each on 4 vCPUs, summing to 91 s.", "Its runs, timed or not, include those on the perfect crystal, and the semilocal search for the defect's structures."]}}